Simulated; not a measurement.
{"formula": "Cs2AgTaSe4", "space_group": "Fddd", "property": "electric field gradients and quadrupole couplings", "method": {"name": "r²SCAN+rVV10", "program": "dft", "known_error": "In our tests on 74 crystals, 83 quadrupole couplings of various elements lay typically 10% from the measured ones, and within 25% four times in five, though small ones can be far off."}, "notes": ["The gradients are for atoms at rest. Vzz is the tensor's principal value of largest size. A coupling is the size of eQVzz/h, for the isotope's tabulated quadrupole moment Q (Stone, IAEA, INDC(NDS)-0833, 2021).", "Spin–orbit coupling is left out, which can move the gradients at and beside Ta. In our tests it moved some heavy elements' by next to nothing, and Bi's in Bi₂Se₃ by over half.", "The remaining notes are on the crystal's structure and ground state.", "r²SCAN+rVV10 puts Cu's and Ag's filled d levels too high, so such a compound's gap is typically 0.6 to 1.1 eV too narrow, and can close."], "structure": {"origin_choice": 2, "cell": {"a": 6.113, "b": 14.414, "c": 25.081}, "sites": [["Cs", "16g", 0.125, 0.125, 0.4442], ["Ag", "8a", 0.125, 0.125, 0.125], ["Ta", "8b", 0.125, 0.125, 0.625], ["Se", "32h", 0.0949, 0.2764, 0.9315]], "relaxed_in": "r²SCAN+rVV10", "starting_structure": "a calculated one, made by putting other elements into a structure from the Materials Project or the Crystallography Open Database and relaxing it with the learned potential PET-OMat"}, "values": {"sites": {"Cs": {"Vzz_1e21_V_per_m2": 1.87, "asymmetry": 0.29, "Vzz_axis": "at 78° to its shortest bond (to Se)", "isotope": "133Cs", "quadrupole_coupling_size_MHz": 0.155, "highest_NQR_line_MHz": 0.033}, "Ag": {"Vzz_1e21_V_per_m2": -4.56, "asymmetry": 0.21}, "Ta": {"Vzz_1e21_V_per_m2": -3.2, "asymmetry": 0.57, "isotope": "181Ta", "quadrupole_coupling_size_MHz": 245, "highest_NQR_line_MHz": 50.7}, "Se": {"Vzz_1e21_V_per_m2": 9.77, "asymmetry": 0.4}}}, "ground_state": {"method": "r²SCAN+rVV10", "program": "dft", "energy_above_hull_meV_per_atom": 0, "magnetic_order": "none"}, "notes_on_the_results": {"notes": ["The remaining notes are on the crystal's structure and ground state.", "An estimate puts this formula's other structure higher. It rests on a stored DFT result in the DFT code's r²SCAN, shifted by a fit to the scale of the DFT code's r²SCAN+rVV10. Only the shift depends on a structure that a learned potential relaxed."]}, "run_times": {"this_property": ["r²SCAN+rVV10 single point with electric field gradients (16 atoms, 80 k-points): 26 s on 16 vCPUs (Intel Xeon)."]}}